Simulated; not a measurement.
{"series": "Al(CH3)2* + CoCl2* → Al(CH3)2Cl* + CoCl*, on the clean faces of conductors", "what_changes": "the face", "about": "These values are gathered from the members' own records, and the series may have further members that aren't given here. A pair of members is compared in the methods that have both. The methods disagree on it if two put it in opposite orders, each by more than any stated margin, and it's otherwise too close to tell if one is within that margin. Signs are counted likewise. A percentage is null where the mean size is within the margin. Agreement between methods doesn't show that they're right.", "quantities": [{"quantity": "the barrier, as the rise from the reactants to the highest of them, the top and the products, in eV", "methods_and_checks": ["Plane-wave PAW DFT. rev-vdW-DF2 made the structures and vibrations, from starts that learned potentials proposed, and r²SCAN+rVV10, optB88-vdW and RPBE are single points on those structures. optB88-vdW is close kin to rev-vdW-DF2, so their agreement shows little, and RPBE has no dispersion, so it binds large fragments too weakly. A star marks what is adsorbed. Each fragment is alone in its cell on a clean face, where a film that grows is crowded and rough. Energies are electronic, with no zero-point energy unless they say so. Against 15 barriers of small molecules on Ru, Rh, Ir and NiAl, derived from measurements (three are those of functionals that match molecular beams, one of them RPBE), the mean absolute error was 0.41 eV (46% of the mean size) in rev-vdW-DF2, 0.50 (55%) in r²SCAN+rVV10, 0.35 (39%) in optB88-vdW and 0.16 (18%) in RPBE. On average rev-vdW-DF2 put the 7 from the gas 0.56 eV (77%) too low, the 5 splittings on the surface 0.29 eV (31%) too low and the 3 recombinations 0.28 eV (22%) too high. In rev-vdW-DF2, 29 differences between them of over 0.2 eV (0.87 on average) were 58% off, and 86% had the right sign. So rev-vdW-DF2 missed our pass mark (0.2 eV and 25%, with differences under 50% off and 85% right in sign). RPBE met it. Trends between faces are barely tested. No measured case had a halogen, a precursor or a large ligand, or was on Mo or a silicide. In all 26 whole reactions that were checked against tabulated enthalpies (of metal halides, carbonyls and RuO₄), all four methods put the way from the gaseous precursor to the film too far uphill, by a mean 1.6 to 1.9 eV a molecule (47% to 57% of the mean size). Their spread doesn't show this error, and how it's shared among the steps is unknown."], "members": [{"member": "Co(0001)", "note": "On the lowest proposed path DFT couldn't converge this step's saddle, so the barrier is only an estimate, which may be too high or too low. Further bonds part past its top. ", "r²SCAN+rVV10": 0.32, "optB88-vdW": 0.24, "RPBE": 0.5}, {"member": "CoAl(110)", "note": "CoCl2* has a moment, but r²SCAN+rVV10 would make the whole slab a magnet. So that method ran without spin, and its energy includes rev-vdW-DF2's change with spin, of -0.02 eV. CoCl* has a moment, but r²SCAN+rVV10 would make the whole slab a magnet. So that method ran without spin, and its energy includes rev-vdW-DF2's change with spin, of -0.49 eV. CoCl* had the program's warning on its electronic state: lower energy magnetic state. On a rigid slab the saddle has no imaginary mode, so its lowest one is left out of the rates. The top has a moment, but r²SCAN+rVV10 would make the whole slab a magnet. So that method ran without spin, and its energy includes rev-vdW-DF2's change with spin, of -0.41 eV. ", "optB88-vdW": 0.3, "RPBE": 0.42}]}]}